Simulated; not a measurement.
{"formula": "BaAgZn3", "space_group": "Fmm2", "property": "relaxed structure and formation energy", "method": {"name": "r²SCAN", "program": "dft", "known_error": "On alloys and other crystals with few anions or none in our tests, it missed measured formation enthalpies by 0.05 eV per atom and volumes by 1.5% on average. Its competing phases and elements may have used any of our builds. Put on one zero, their energies agreed within 0.13 meV per atom in nine of ten, but about one magnetic run in fifty ended in another state."}, "notes": ["The hull is built from a list of measured and predicted phases of these elements, in the same method. Most of those were relaxed by a learned potential and then loosely by DFT, which in a few left the potential's cell as it was.", "In our tests the cohesive energies of 22 transition metals missed by 0.4 eV per atom on average, and a compound carries its elements' errors in proportion.", "The states at the Fermi level are averaged over about 0.1 eV.", "A label such as Zn1 counts that element's sites, in the structure's order.", "The formation energy is relative to bcc Ba, fcc Ag and hcp Zn.", "Our list of phases has no other structure of this formula, so none was compared."], "structure": {"cell": {"a": 6.334, "b": 6.857, "c": 10.382}, "sites": [["Ba", "4a", 0, 0, 0], ["Ag", "4a", 0, 0, 0.3739], ["Zn", "4a", 0, 0, 0.6366], ["Zn", "8b", 0.25, 0.25, 0.2445]], "relaxed_in": "r²SCAN", "before_relaxation": {"source": "a calculated one from the Alexandria database", "space_group": "Fmm2", "cell": {"a": 6.666, "b": 6.806, "c": 10.336}, "sites": [["Ba", "4a", 0, 0, 0], ["Ag", "4a", 0, 0, 0.374], ["Zn", "4a", 0, 0, 0.636], ["Zn", "8b", 0.25, 0.25, 0.2444]]}}, "values": {"formation_energy_eV_per_atom": -0.189, "energy_above_hull_meV_per_atom": 72, "cohesive_energy_eV_per_atom": 2.05, "band_gap_eV": 0.0, "states_at_fermi_level_per_eV_per_atom": 0.51, "unenhanced_sommerfeld_coefficient_mJ_per_K2_per_mol_of_atoms": 1.19, "density_g_per_cm3": 6.5, "volume_Å3_per_atom": 22.55, "magnetic_order": "none", "dimensions_of_bonding": 3, "is_polar": true, "nearest_neighbours_Å": {"Zn–Zn": 2.59, "Ag–Zn": 2.69, "Ba–Ag": 3.43}, "neighbours": {"Ba": "4 Ag (2 at 3.43 and 2 at 3.67 Å) and 13 Zn at 3.45 to 3.77 Å", "Ag": "5 Zn (4 at 2.69 and 1 at 2.73 Å) and 4 Ba (2 at 3.43 and 2 at 3.67 Å)", "Zn1": "4 Zn at 2.59 Å, 1 Ag at 2.73 Å and 5 Ba (2 at 3.47, 2 at 3.71 and 1 at 3.77 Å)", "Zn2": "6 Zn (2 at 2.59, 2 at 3.17 and 2 at 3.43 Å), 2 Ag at 2.69 Å and 4 Ba (2 at 3.45 and 2 at 3.53 Å)"}, "lowest_mixture_of_other_formulas": [{"formula": "BaZn5", "space_group": "Cmcm", "share_of_atoms": 0.525, "formation_energy_eV_per_atom": -0.26, "structure_is_from": "the Materials Project"}, {"formula": "BaAg2", "space_group": "P6/mmm", "share_of_atoms": 0.3, "formation_energy_eV_per_atom": -0.291, "structure_is_from": "the Materials Project"}, {"formula": "BaZn13", "space_group": "Fm-3c", "share_of_atoms": 0.175, "formation_energy_eV_per_atom": -0.216, "structure_is_from": "the Materials Project"}], "energy_above_that_mixture_meV_per_atom": 72}, "notes_on_the_results": {"notes": ["DFT reaches this structure both by itself and after a learned potential has taken the relaxation's first steps. No distortion of lower symmetry was looked for, except any that an order of spins or orbitals brings, so the crystal may be unstable against one.", "The BaAg₂ in the mixture lies 7 meV per atom below a measured form, which is in space group Imma (COD 2009180).", "No lower state came from starting with parallel spins."]}, "run_times": {"relaxation_and_ground_state": ["The learned potential PET-MAD, first guess at the structure, which DFT may not use (5 atoms): 11 s on 4 vCPUs (AMD EPYC).", "r²SCAN single point, 6 runs (5 atoms): from 8 s (288 k-points, light settings) to 19 s (288 k-points, spin-polarised, light settings) on 4 vCPUs (AMD EPYC), summing to 81 s.", "r²SCAN relaxation, 5 runs (5 atoms): from 12 s (128 k-points, 4 steps) to 50 s (360 k-points, 13 steps) on 4 vCPUs (AMD EPYC), summing to 2.6 min.", "r²SCAN relaxation (5 atoms, 768 k-points, 6 steps): 16 s on 16 vCPUs (AMD EPYC).", "r²SCAN single point with band energies (5 atoms, 384 k-points, bands at 343 k-points): 36 s on 4 vCPUs (AMD EPYC).", "Together these used 23 vCPU-minutes."]}}